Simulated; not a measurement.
{"formula": "LiTlHfF6", "space_group": "P-31c", "property": "orbital make-up of the electronic states", "method": {"name": "r²SCAN, with Löwdin's projections of the states", "program": "our DFT code", "known_error": "In our tests on 61 crystals, our DFT code and VASP agreed within 0.05 eV on a centre and 1 point on a share nine times in ten, but another choice of orbitals often changes a share by 10 to 60% of itself, and typically moves a centre by 0.1 eV, or by 0.3 for an early metal's d and 0.7 for a metal's p."}, "notes": ["Our DFT code projects the states on free atoms' orbitals, made orthogonal by Löwdin's method, and our own script averages over energy, so counts and shares are approximate.", "A shell's centre is the mean energy of the middle 80% of its filled states, over all its element's atoms, and its marks are the means around their 10% and 90% points. Its count includes its share of the bonds, so a formally empty shell has one too.", "What a shell has below the lowest energy that is counted, as in the 2s bands of N, O and F, is left out, so its count can be short.", "Energies are from the valence-band top, and states are counted down to −12 eV, or −17 for Tl 6s. A shell may have gaps between its marks, so its centre is a mean and needn't be a level. Weight in a distant band can pull a mark far out, and the centre too.", "The shares of the highest filled and the lowest empty state are means over any states that are degenerate with them. Those within 0.3 eV can differ, since a flatter band nearby can outweigh that state.", "The rest of the states lies in shells that aren't named, such as most elements' outer s, or in no orbital, as between the atoms. Most metals' empty p shells aren't projected on, so their neighbours' counts and shares take in part of that weight.", "These states are calculated without spin–orbit coupling, which would split Hf 5d and Tl 6p.", "The remaining notes are on the crystal's structure and ground state.", "The gap of a halide in r²SCAN is typically 25 to 35% too narrow, by our tests.", "With spin–orbit coupling a gap in r²SCAN is usually too narrow, so it needn't be nearer the real one than the gap without."], "values": {"filled_shells": {"Tl 6s": {"electrons_per_atom": 1.9, "centre_eV": -1.21, "lower_mark_eV": -4.3, "upper_mark_eV": -0.2}, "Tl 6p": {"electrons_per_atom": 0.3, "centre_eV": -3.08, "lower_mark_eV": -4.1, "upper_mark_eV": -2.1}, "Hf 5d": {"electrons_per_atom": 1.5, "centre_eV": -3.8, "lower_mark_eV": -4.3, "upper_mark_eV": -2.8}, "F 2p": {"electrons_per_atom": 5.6, "centre_eV": -2.76, "lower_mark_eV": -4.1, "upper_mark_eV": -1.9}}, "shares_within_0.3_eV_of_the_valence_band_top_percent": {"Tl 6s": 62, "F 2p": 35, "Hf 5d": 1, "the rest": 2}, "shares_within_0.3_eV_of_the_conduction_band_bottom_percent": {"Tl 6p": 82, "F 2p": 3, "Hf 5d": 3, "the rest": 11}, "shares_of_the_highest_filled_state_percent": {"Tl 6s": 55, "F 2p": 43, "the rest": 1}, "shares_of_the_lowest_empty_state_percent": {"Tl 6p": 82, "F 2p": 3, "Hf 5d": 2, "the rest": 12}}, "structure": {"cell": {"a": 5.395, "c": 12.102}, "sites": [["Li", "2c", "1/3", "2/3", 0.25], ["Tl", "2b", 0, 0, 0], ["Hf", "2d", "2/3", "1/3", 0.25], ["F", "12i", 0.005, 0.3851, 0.6572]], "relaxed_in": "r²SCAN", "starting_structure": "a calculated one from the Alexandria database"}, "ground_state": {"method": "r²SCAN", "program": "our DFT code", "energy_above_hull_meV_per_atom": 37, "magnetic_order": "none"}, "run_times": {"this_property": ["Our DFT code, r²SCAN single point with density of states (18 atoms, 108 k-points, 720-point k-mesh for the density of states): 10 s on 16 vCPUs (AMD EPYC)."]}}